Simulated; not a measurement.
{"formula": "Ba3Th2HfAs6", "space_group": "C2/m", "property": "electric field gradients and quadrupole couplings", "method": {"name": "r²SCAN+rVV10", "program": "dft", "known_error": "In our tests on 74 crystals, 83 quadrupole couplings of various elements lay typically 10% from the measured ones, and within 25% four times in five, though small ones can be far off."}, "notes": ["The gradients are for atoms at rest. Vzz is the tensor's principal value of largest size. A coupling is the size of eQVzz/h, for the isotope's tabulated quadrupole moment Q (Stone, IAEA, INDC(NDS)-0833, 2021). A site's number counts its element's sites in the structure's order.", "Spin–orbit coupling is left out, which can move the gradients at and beside Th and Hf. In our tests it moved some heavy elements' by next to nothing, and Bi's in Bi₂Se₃ by over half.", "We haven't compared a gradient at Th with measurement, so the known error doesn't cover it.", "The remaining notes are on the crystal's structure and ground state.", "With spin–orbit coupling a gap in r²SCAN+rVV10 is usually too narrow, so it needn't be nearer the real one than the gap without."], "caution": "The crystal's structure or ground state is in some doubt; see the notes after the results.", "values": {"sites": {"Ba1": {"Vzz_1e21_V_per_m2": -7.46, "asymmetry": 0.76, "isotope": "137Ba", "quadrupole_coupling_size_MHz": 42.5, "highest_NQR_line_MHz": 23.2}, "Ba2": {"Vzz_1e21_V_per_m2": -6.89, "asymmetry": 0.25, "isotope": "137Ba", "quadrupole_coupling_size_MHz": 39.3, "highest_NQR_line_MHz": 19.9}, "Th": {"Vzz_1e21_V_per_m2": 6.56, "asymmetry": 0.01, "isotope": "229Th", "quadrupole_coupling_size_MHz": 494, "highest_NQR_line_MHz": 148}, "Hf": {"Vzz_1e21_V_per_m2": 0.58, "asymmetry": 0.07, "isotope": "177Hf", "quadrupole_coupling_size_MHz": 47.6, "highest_NQR_line_MHz": 10.2}, "As1": {"Vzz_1e21_V_per_m2": 4.32, "asymmetry": 0.13, "Vzz_axis": "towards a neighbouring Hf", "isotope": "75As", "quadrupole_coupling_size_MHz": 32.5, "highest_NQR_line_MHz": 16.3}, "As2": {"Vzz_1e21_V_per_m2": 4.15, "asymmetry": 0.18, "Vzz_axis": "towards a neighbouring Hf", "isotope": "75As", "quadrupole_coupling_size_MHz": 31.2, "highest_NQR_line_MHz": 15.7}}}, "structure": {"cell": {"a": 7.445, "b": 12.899, "c": 7.867, "beta": 108.45}, "sites": [["Ba", "2a", 0, 0, 0], ["Ba", "4g", 0, 0.3309, 0], ["Th", "4h", 0, 0.1663, 0.5], ["Hf", "2d", 0, 0.5, 0.5], ["As", "4i", 0.2539, 0, 0.7091], ["As", "8j", 0.2271, 0.342, 0.7073]], "relaxed_in": "r²SCAN+rVV10", "starting_structure": "a calculated one from the Alexandria database"}, "ground_state": {"method": "r²SCAN+rVV10", "program": "dft", "energy_above_hull_meV_per_atom": 27, "magnetic_order": "none"}, "notes_on_the_results": {"notes": ["By Löwdin's projections, As1's p orbital along the axis of Vzz holds 1.32 electrons, and the two across it 1.32 each on average; As2's p orbital along the axis of Vzz holds 1.32 electrons, and the two across it 1.32 each on average. These counts move charge from anions to cations, so they compare only between sites with like neighbours, and to about 0.03 electron. In our tests an imbalance of under 0.2 electron followed the gradient poorly.", "The remaining notes are on the crystal's structure and ground state.", "In r²SCAN+rVV10, a gap as narrow as this crystal's is often half the real one, or less."]}, "run_times": {"this_property": ["r²SCAN+rVV10 single point with electric field gradients (12 atoms, 108 k-points): 17 s on 16 vCPUs (Intel Xeon).", "r²SCAN+rVV10 single point (12 atoms, 108 k-points): 31 s on 16 vCPUs (Intel Xeon).", "Together these used 13 vCPU-minutes."]}}